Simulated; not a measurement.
{"formula": "V3Al", "space_group": "Pm-3n", "property": "magnetocrystalline anisotropy and orbital moments", "method": {"name": "r²SCAN with spin–orbit coupling, in the projected form, by second variation, summed by tetrahedra, without the spins' canting", "program": "dft", "known_error": "On 20 ferromagnetic metals in our tests, given their measured structures and orders, it had the measured easy direction for 16 and the anisotropy constant within a factor of two for 10, but another order can reverse its sign. r²SCAN has no unique form for spins that can tilt. On 60 random magnets with small cells, in the DFT code but with smearing, older PAW data and coarser k-meshes, the spin–orbit part in its multicollinear form, which we trust less, differed from the projected form's by a median of 21%, and had the other sign for 6."}, "notes": ["The anisotropy is for 0 K, and includes the dipolar energy. We haven't tested the orbital moments against measurements.", "The remaining notes are on the crystal's structure and ground state.", "r²SCAN can give a metal moments that are too large, or that the real one lacks, and can choose the wrong order."], "caution": "The crystal's structure or ground state is in some doubt; see the notes after the results.", "structure": {"cell": {"a": 4.843}, "sites": [["V", "6c", 0.25, 0, 0.5], ["Al", "2a", 0, 0, 0]], "relaxed_in": "r²SCAN", "starting_structure": "a calculated one from the Materials Project"}, "values": {"anisotropy_constant_MJ_per_m3": -0.1, "anisotropy_energy_meV_per_magnetic_atom": -0.012, "easy_plane_at_right_angles_to": "[1 −1 −1]", "direction_is_clear_of_the_k_point_error": false, "orbital_moments_μB": {"spins along [1 −1 −1]": {"V": -0.018}, "spins along [110]": {"V": -0.02}}}, "ground_state": {"method": "r²SCAN", "program": "dft", "energy_above_hull_meV_per_atom": null, "magnetic_order": "antiferromagnetic"}, "notes_on_the_results": {"notes": ["In the calculated order, spins are opposed in all of the V–V pairs at 2.42 Å and in half at 2.97 Å. The real crystal's pattern can be another.", "Spin–orbit coupling is added to the collinear state by second variation. In r²SCAN the spin moments within atomic spheres are V ±1.18 μB.", "The spins come out lying in the plane at right angles to [1 −1 −1]. Along [1 −1 −1] they cost 0.0120 meV per magnetic atom more, so K = −0.102 MJ/m³, to within about 0.052 from the k-points and how they are summed. K is too near its error, so which direction is easier isn't settled. The order has less symmetry than the crystal, and these directions are for one of its domains.", "In meV per magnetic atom, the energy along [110] less that along [1 −1 −1] is made of −0.0211 from spin–orbit coupling in second variation with smearing, +0.0017 from removing the smearing and +0.0073 from the dipolar fields between the atoms (without a sample's shape). Half the change in each element's spin–orbit energy is V −0.0204, Al −0.0007. That splits what two elements cause together equally between them, and would add up to the first part if second order were exact.", "Orbital moments are means over a site's atoms, projected on orthogonalised (Löwdin) atomic orbitals, in second variation, and positive where parallel to the atom's spin.", "The dipolar part is summed over the spin density of the run without spin–orbit coupling. It leaves out each atom's field on itself, taking an atom to be all the points that lie nearest to it. With touching spheres as the atoms, it would be +0.0077 meV per magnetic atom, in place of +0.0073.", "In its projected form, r²SCAN sees the spin density only along the direction that is being tested, so a tilt of the spins away from that direction has no exchange field. Symmetry lets the spins cant when they lie along some of these directions. The projected form leaves out the energy of that canting, which can exceed the whole anisotropy, and reverse its sign.", "The finest k-mesh has 4,000 points. The directions' energies are summed on it by tetrahedra, which have no smearing but converge more slowly with the k-mesh. The density, the spin and orbital moments and the elements' shares have a Gaussian smearing of 0.1 eV. The PAW data and the cutoff, of 429 eV, are the defaults of the DFT code.", "The remaining notes are on the crystal's structure and ground state.", "In its magnetic order, a distortion strains the crystal by up to 0.9% and shifts atoms by up to 0.06 Å, which is averaged out in the structure that is given.", "The energy above the hull isn't given."]}, "run_times": {"this_property": ["r²SCAN single point (8 atoms, 500 k-points, spin-polarised): 29 s on 4 vCPUs (Intel Xeon).", "NumPy and SciPy, dipolar sum over the spin density: 5 s on 4 vCPUs (Intel Xeon).", "r²SCAN single point with force-theorem magnetic anisotropy, continued from the converged state (8 atoms, 500 k-points, 4,000-point k-mesh for the non-self-consistent bands, spin-polarised): 4.5 min on 4 vCPUs (Intel Xeon).", "Together these used 20 vCPU-minutes."]}}